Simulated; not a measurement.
{"formula": "SrLaNpO6", "space_group": "P-31c", "property": "spin–orbit splittings at the band edges", "method": {"name": "r²SCAN with spin–orbit coupling", "program": "dft", "known_error": "In our tests on 11 semiconductors with no atom heavier than tellurium, r²SCAN's split-off energies were typically 5% under the measured ones (in Carrier and Wei, arXiv:cond-mat/0403409), while its gaps are usually too narrow, and its spin splittings have had only one test against measurement (Sakano et al., arXiv:1205.3005)."}, "notes": ["The bands, and so the gap, were made self-consistent with spin–orbit coupling, with no atom moved.", "The crystal has an inversion, which with time reversal keeps every level twofold, so no band's spins are split.", "The remaining notes are on the crystal's structure and ground state.", "Where empty 5f levels set the gap, that in r²SCAN can be far narrower than a hybrid functional's, and we haven't tested it against measurement.", "With spin–orbit coupling a gap in r²SCAN is usually too narrow, so it needn't be nearer the real one than the gap without."], "structure": {"cell": {"a": 6.005, "c": 9.412}, "sites": [["Sr", "2c", "1/3", "2/3", 0.25], ["La", "2b", 0, 0, 0], ["Np", "2d", "2/3", "1/3", 0.25], ["O", "12i", 0.0578, 0.3786, 0.6333]], "relaxed_in": "r²SCAN", "starting_structure": "a calculated one from the Alexandria database"}, "values": {"r²SCAN_gap_without_the_coupling_eV": 1.34, "r²SCAN_gap_with_the_coupling_eV": 1.09, "valence_top_at": "Γ", "conduction_bottom_at": "M", "valence_spin_splitting_meV": 0, "valence_spin_splitting_coefficient_α_eV_Å": 0, "conduction_spin_splitting_meV": 0, "conduction_spin_splitting_coefficient_α_eV_Å": 0}, "ground_state": {"method": "r²SCAN", "program": "dft", "energy_above_hull_meV_per_atom": 129, "magnetic_order": "none"}, "notes_on_the_results": {"notes": ["Without the coupling, neither edge is a threefold level that lies clear of the other bands, so no split-off energy is given."]}, "run_times": {"this_property": ["r²SCAN+SOC single point with band energies (18 atoms, 48 k-points, with a search for the band edges over many further k-points): 4.1 min on 16 vCPUs (Intel Xeon)."]}}